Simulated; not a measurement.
{"formula": "CoRh2", "space_group": "Cm", "property": "orbital make-up of the electronic states", "method": {"name": "r²SCAN, with Löwdin's projections of the states", "program": "our DFT code", "known_error": "In our tests on 61 crystals, our DFT code and VASP agreed within 0.05 eV on a centre and 1 point on a share nine times in ten, but another choice of orbitals often changes a share by 10 to 60% of itself, and typically moves a centre by 0.1 eV, or by 0.3 for an early metal's d and 0.7 for a metal's p."}, "notes": ["Our DFT code projects the states on free atoms' orbitals, made orthogonal by Löwdin's method, and our own script averages over energy, so counts and shares are approximate.", "A shell's centre is the mean energy of the middle 80% of its filled states, over all its element's atoms, and its marks are the means around their 10% and 90% points. Its count includes its share of the bonds, so a formally empty shell has one too.", "Energies are from the Fermi level, and states are counted down to −12 eV. A shell may have gaps between its marks, so its centre is a mean and needn't be a level. Weight in a distant band can pull a mark far out, and the centre too.", "Densities of states are of both spins, and are converged to about 5%, except beside narrow peaks and in dips. Those at the Fermi level are averaged over about 0.1 eV, so beside a steep edge they take in its tail.", "The rest of the states lies in shells that aren't named, such as most elements' outer s, or in no orbital, as between the atoms. Most metals' empty p shells aren't projected on, so their neighbours' counts and shares take in part of that weight.", "The remaining notes are on the crystal's structure and ground state.", "r²SCAN puts the magnetic metals Cr, Fe and Co too low in energy beside many of their compounds, so one that has been made can seem unstable, most of all where that element is among its competing phases.", "r²SCAN can give a metal moments that are too large, or that the real one lacks, and can choose the wrong order."], "caution": "The crystal's structure or ground state is in some doubt; see the notes after the results.", "structure": {"cell": {"a": 9.619, "b": 2.666, "c": 6.294, "beta": 104.22}, "sites": [["Co", "2a", 0, 0, 0], ["Co", "2a", 0.3351, 0, 0.678], ["Rh", "2a", 0.053, 0, 0.6241], ["Rh", "2a", 0.3935, 0, 0.2823], ["Rh", "2a", 0.6698, 0, 0.3403], ["Rh", "2a", 0.7261, 0, 0.9471]], "relaxed_in": "r²SCAN", "starting_structure": "a calculated one from the Alexandria database"}, "values": {"filled_shells": {"Co 3d": {"electrons_per_atom": 7.6, "centre_eV": -2.83, "lower_mark_eV": -4.9, "upper_mark_eV": -0.7}, "Rh 4d": {"electrons_per_atom": 8.2, "centre_eV": -3.09, "lower_mark_eV": -5.5, "upper_mark_eV": -0.8}}, "states_at_the_fermi_level_per_eV_per_atom": 1.05, "mean_states_per_eV_per_atom_in_ranges_from_the_fermi_level": {"−1.5 to 0 eV": 1.36, "−0.3 to 0 eV": 1.04, "0 to 0.3 eV": 1.03, "0 to 1.5 eV": 1.1}, "shares_at_the_fermi_level_percent": {"Rh 4d": 62, "Co 3d": 31, "the rest": 7}, "states_at_the_fermi_level_per_eV_per_atom_of_its_element": {"Co 3d": 0.98, "Rh 4d": 0.97}}, "ground_state": {"method": "r²SCAN", "program": "our DFT code", "energy_above_hull_meV_per_atom": 40, "magnetic_order": "ferromagnetic"}, "notes_on_the_results": {"notes": ["Within 1.5 eV of the Fermi level the density of states, per eV and atom and averaged over about 0.1 eV, is highest (1.69) at −1.10 eV. Within 1.5 eV of the Fermi level it is lowest (0.37) at the upper end of that range.", "The remaining notes are on the crystal's structure and ground state.", "The ground state leaves out spin–orbit coupling, which is strong on Rh, and can change or remove the moments, and with them the order and any gap."]}, "run_times": {"this_property": ["Our DFT code, r²SCAN single point with density of states (6 atoms, 1,176 k-points, 6,875-point k-mesh for the density of states, spin-polarised): 4.4 min on 16 vCPUs (Intel Xeon)."]}}